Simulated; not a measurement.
{"formula": "C20H14F4N4O2", "space_group": "P-1", "property": "orbital make-up of the electronic states", "method": {"name": "r²SCAN+rVV10, with Löwdin's projections of the states", "program": "our DFT code", "known_error": "In our tests on 61 crystals, our DFT code and VASP agreed within 0.05 eV on a centre and 1 point on a share nine times in ten, but another choice of orbitals often changes a share by 10 to 60% of itself, and typically moves a centre by 0.1 eV, or by 0.3 for an early metal's d and 0.7 for a metal's p."}, "notes": ["Our DFT code projects the states on free atoms' orbitals, made orthogonal by Löwdin's method, and our own script averages over energy, so counts and shares are approximate.", "A shell's centre is the mean energy of the middle 80% of its filled states, over all its element's atoms, and its marks are the means around their 10% and 90% points. Its count includes its share of the bonds, so a formally empty shell has one too.", "What a shell has below the lowest energy that is counted, as in the 2s bands of N, O and F, is left out, so its count can be short.", "Energies are from the valence-band top, and states are counted down to −12 eV. A shell may have gaps between its marks, so its centre is a mean and needn't be a level. Weight in a distant band can pull a mark far out, and the centre too.", "The shares of the highest filled and the lowest empty state are means over any states that are degenerate with them. Those within 0.3 eV can differ, since a flatter band nearby can outweigh that state.", "The rest of the states lies in shells that aren't named, such as most elements' outer s, or in no orbital, as between the atoms.", "The remaining notes are on the crystal's structure and ground state.", "In a crystal of molecules, the gap in r²SCAN+rVV10 was typically 35 to 45% narrower than by G₀W₀ in our tests."], "values": {"filled_shells": {"C 2p": {"electrons_per_atom": 2.6, "centre_eV": -4.98, "lower_mark_eV": -9.6, "upper_mark_eV": -0.8}, "H 1s": {"electrons_per_atom": 0.7, "centre_eV": -5.6, "lower_mark_eV": -9.7, "upper_mark_eV": -2.7}, "O 2p": {"electrons_per_atom": 4.7, "centre_eV": -2.41, "lower_mark_eV": -5.8, "upper_mark_eV": -0.1}, "N 2p": {"electrons_per_atom": 3.6, "centre_eV": -3.94, "lower_mark_eV": -9.3, "upper_mark_eV": -0.3}, "F 2p": {"electrons_per_atom": 5.2, "centre_eV": -6.18, "lower_mark_eV": -9.4, "upper_mark_eV": -3.4}}, "shares_within_0.3_eV_of_the_valence_band_top_percent": {"C 2p": 30, "O 2p": 28, "N 2p": 28, "F 2p": 3, "H 1s": 2, "the rest": 8}, "shares_within_0.3_eV_of_the_conduction_band_bottom_percent": {"C 2p": 61, "N 2p": 24, "O 2p": 10, "H 1s": 1, "the rest": 4}, "shares_of_the_highest_filled_state_percent": {"N 2p": 35, "O 2p": 30, "C 2p": 21, "H 1s": 3, "the rest": 10}, "shares_of_the_lowest_empty_state_percent": {"C 2p": 57, "N 2p": 27, "O 2p": 11, "H 1s": 1, "the rest": 4}}, "structure": {"cell": {"a": 5.337, "b": 7.053, "c": 10.959, "alpha": 88.44, "beta": 85.87, "gamma": 78.34}, "sites": [["C", "2i", 0.0193, 0.1755, 0.4353], ["C", "2i", 0.0563, 0.7369, 0.9672], ["C", "2i", 0.0451, 0.3541, 0.3601], ["C", "2i", 0.0806, 0.1739, 0.7946], ["C", "2i", 0.1258, 0.6882, 0.8351], ["C", "2i", 0.1716, 0.7387, 0.1732], ["C", "2i", 0.1988, 0.8424, 0.4921], ["C", "2i", 0.216, 0.0131, 0.4297], ["C", "2i", 0.2433, 0.6976, 0.0511], ["C", "2i", 0.2523, 0.1336, 0.8861], ["H", "2i", 0.1257, 0.5333, 0.622], ["H", "2i", 0.1455, 0.1359, 0.701], ["H", "2i", 0.2143, 0.4059, 0.3843], ["H", "2i", 0.2559, 0.2843, 0.1889], ["H", "2i", 0.3128, 0.7022, 0.241], ["H", "2i", 0.4395, 0.6385, 0.0204], ["H", "2i", 0.4488, 0.0589, 0.8659], ["O", "2i", 0.3502, 0.6514, 0.792], ["N", "2i", 0.0767, 0.313, 0.2309], ["N", "2i", 0.1884, 0.1812, 0.0027], ["F", "2i", 0.3998, 0.6936, 0.4809], ["F", "2i", 0.4312, 1.0211, 0.3604]], "relaxed_in": "r²SCAN+rVV10", "starting_structure": "a measured one from the Crystallography Open Database"}, "ground_state": {"method": "r²SCAN+rVV10", "program": "our DFT code", "energy_above_hull_meV_per_atom": 302, "magnetic_order": "none"}, "run_times": {"this_property": ["Our DFT code, r²SCAN+rVV10 single point with density of states (44 atoms, 60 k-points, 440-point k-mesh for the density of states): 95 s on 16 vCPUs (AMD EPYC)."]}}